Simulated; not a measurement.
{"series": "Monolayers of SnS's type, with Si and Se above, Ge and X below", "what_changes": "the element X", "about": "These values are gathered from the members' own records, and the series may have further members that aren't given here. A pair of members is compared in the methods that have both. The methods disagree on it if two put it in opposite orders, each by more than any stated margin, and it's otherwise too close to tell if one is within that margin. Signs are counted likewise. A percentage is null where the mean size is within the margin. Agreement between methods doesn't show that they're right.", "quantities": [{"quantity": "the size of the polarisation along x, in pC/m", "methods_and_checks": ["Plane-wave PAW DFT in VASP, for free-standing layers with static nuclei, each in its method's own structure. Any values in HSE06 or the RPA are instead single points on the r²SCAN+rVV10 structures. Each layer's type of structure is assumed, and it may never have been made in that form. The layer has two puckered planes, in a rectangular cell of 4 atoms. Its polar shift is the metals' along x (armchair), against the chalcogens that they face across the layer. The barrier is the top of the path over the polar form, with that form's lattice held. A free lattice could instead turn its polar axis by way of the form with the shift along the diagonal, which lies far lower. Polarisations, energies and gaps weren't checked against measurements. r²SCAN+rVV10's polar displacements are 21% off those measured in bulk crystals."], "members": [{"member": "SiGeSeTe (Si and Se above, Ge and Te below)", "note": "In r²SCAN+rVV10, r²SCAN, PBEsol and LDA another form lies lower. In PBEsol and LDA its energies are single points with 20×20 k-points, which is finer than in most cases. Its own record lists a doubt.", "r²SCAN+rVV10": 507.0, "r²SCAN": 537.0, "PBEsol": 366.0, "LDA": 367.0, "HSE06": 501.0}, {"member": "SiGeSe₂ (Si and Se above, Ge and Se below)", "note": "In r²SCAN+rVV10, r²SCAN, PBEsol and LDA another form lies lower. In PBEsol and LDA its energies are single points with 20×20 k-points, which is finer than in most cases. Its own record lists a doubt.", "r²SCAN+rVV10": 558.0, "r²SCAN": 564.0, "PBEsol": 339.0, "LDA": 338.0, "HSE06": 555.0}], "agreement": {"margin": 2.0, "all methods": {"on_each_member's_sign": {"agree": 2, "disagree": 0}, "on_each_pair's_order": {"agree": 0, "disagree": 1}}, "r²SCAN against r²SCAN+rVV10": {"on_each_member's_sign": {"agree": 2, "disagree": 0}, "on_each_pair's_order": {"agree": 1, "disagree": 0}, "mean_difference": 18.0, "mean_absolute_difference_as_percent_of_the_mean_size": 3.4, "mean_absolute_difference_in_changes_between_members_as_percent_of_their_mean_size": 47.1}, "PBEsol against r²SCAN+rVV10": {"on_each_member's_sign": {"agree": 2, "disagree": 0}, "on_each_pair's_order": {"agree": 0, "disagree": 1}, "mean_difference": -180.0, "mean_absolute_difference_as_percent_of_the_mean_size": 33.8, "mean_absolute_difference_in_changes_between_members_as_percent_of_their_mean_size": 152.9}, "LDA against r²SCAN+rVV10": {"on_each_member's_sign": {"agree": 2, "disagree": 0}, "on_each_pair's_order": {"agree": 0, "disagree": 1}, "mean_difference": -180.0, "mean_absolute_difference_as_percent_of_the_mean_size": 33.8, "mean_absolute_difference_in_changes_between_members_as_percent_of_their_mean_size": 156.9}, "HSE06 against r²SCAN+rVV10": {"on_each_member's_sign": {"agree": 2, "disagree": 0}, "on_each_pair's_order": {"agree": 1, "disagree": 0}, "mean_difference": -4.5, "mean_absolute_difference_as_percent_of_the_mean_size": 0.8, "mean_absolute_difference_in_changes_between_members_as_percent_of_their_mean_size": 5.9}}}, {"quantity": "the barrier to uniform reversal with the lattice held, in meV per cell", "methods_and_checks": ["Plane-wave PAW DFT in VASP, for free-standing layers with static nuclei, each in its method's own structure. Any values in HSE06 or the RPA are instead single points on the r²SCAN+rVV10 structures. Each layer's type of structure is assumed, and it may never have been made in that form. The layer has two puckered planes, in a rectangular cell of 4 atoms. Its polar shift is the metals' along x (armchair), against the chalcogens that they face across the layer. The barrier is the top of the path over the polar form, with that form's lattice held. A free lattice could instead turn its polar axis by way of the form with the shift along the diagonal, which lies far lower. Polarisations, energies and gaps weren't checked against measurements. r²SCAN+rVV10's polar displacements are 21% off those measured in bulk crystals."], "members": [{"member": "SiGeSeTe (Si and Se above, Ge and Te below)", "note": "In r²SCAN+rVV10, r²SCAN, PBEsol and LDA another form lies lower. In PBEsol and LDA its energies are single points with 20×20 k-points, which is finer than in most cases. Its own record lists a doubt.", "r²SCAN+rVV10": 513.95, "r²SCAN": 747.03, "PBEsol": 78.83, "LDA": 68.09, "HSE06": 533.84}, {"member": "SiGeSe₂ (Si and Se above, Ge and Se below)", "note": "In r²SCAN+rVV10, r²SCAN, PBEsol and LDA another form lies lower. In PBEsol and LDA its energies are single points with 20×20 k-points, which is finer than in most cases. Its own record lists a doubt.", "r²SCAN+rVV10": 686.65, "r²SCAN": 771.68, "PBEsol": 44.15, "LDA": 38.03, "HSE06": 689.36}], "agreement": {"margin": 0.5, "all methods": {"on_each_member's_sign": {"agree": 2, "disagree": 0}, "on_each_pair's_order": {"agree": 0, "disagree": 1}}, "r²SCAN against r²SCAN+rVV10": {"on_each_member's_sign": {"agree": 2, "disagree": 0}, "on_each_pair's_order": {"agree": 1, "disagree": 0}, "mean_difference": 159.0, "mean_absolute_difference_as_percent_of_the_mean_size": 26.5, "mean_absolute_difference_in_changes_between_members_as_percent_of_their_mean_size": 85.7}, "PBEsol against r²SCAN+rVV10": {"on_each_member's_sign": {"agree": 2, "disagree": 0}, "on_each_pair's_order": {"agree": 0, "disagree": 1}, "mean_difference": -539.0, "mean_absolute_difference_as_percent_of_the_mean_size": 89.8, "mean_absolute_difference_in_changes_between_members_as_percent_of_their_mean_size": 120.1}, "LDA against r²SCAN+rVV10": {"on_each_member's_sign": {"agree": 2, "disagree": 0}, "on_each_pair's_order": {"agree": 0, "disagree": 1}, "mean_difference": -547.0, "mean_absolute_difference_as_percent_of_the_mean_size": 91.2, "mean_absolute_difference_in_changes_between_members_as_percent_of_their_mean_size": 117.4}, "HSE06 against r²SCAN+rVV10": {"on_each_member's_sign": {"agree": 2, "disagree": 0}, "on_each_pair's_order": {"agree": 1, "disagree": 0}, "mean_difference": 11.3, "mean_absolute_difference_as_percent_of_the_mean_size": 1.9, "mean_absolute_difference_in_changes_between_members_as_percent_of_their_mean_size": 9.9}}}, {"quantity": "the energy with no polar shift over the polar form's, on that form's lattice, in meV per cell", "methods_and_checks": ["Plane-wave PAW DFT in VASP, for free-standing layers with static nuclei, each in its method's own structure. Any values in HSE06 or the RPA are instead single points on the r²SCAN+rVV10 structures. Each layer's type of structure is assumed, and it may never have been made in that form. The layer has two puckered planes, in a rectangular cell of 4 atoms. Its polar shift is the metals' along x (armchair), against the chalcogens that they face across the layer. The barrier is the top of the path over the polar form, with that form's lattice held. A free lattice could instead turn its polar axis by way of the form with the shift along the diagonal, which lies far lower. Polarisations, energies and gaps weren't checked against measurements. r²SCAN+rVV10's polar displacements are 21% off those measured in bulk crystals."], "members": [{"member": "SiGeSeTe (Si and Se above, Ge and Te below)", "note": "In r²SCAN+rVV10, r²SCAN, PBEsol and LDA another form lies lower. In PBEsol and LDA its energies are single points with 20×20 k-points, which is finer than in most cases. Its own record lists a doubt.", "r²SCAN+rVV10": 603.99, "r²SCAN": 950.26, "PBEsol": 123.56, "LDA": 108.3, "HSE06": 630.26}, {"member": "SiGeSe₂ (Si and Se above, Ge and Se below)", "note": "In r²SCAN+rVV10, r²SCAN, PBEsol and LDA another form lies lower. In PBEsol and LDA its energies are single points with 20×20 k-points, which is finer than in most cases. Its own record lists a doubt.", "r²SCAN+rVV10": 890.49, "r²SCAN": 1041.93, "PBEsol": 59.31, "LDA": 52.06, "HSE06": 896.77}], "agreement": {"margin": 0.5, "all methods": {"on_each_member's_sign": {"agree": 2, "disagree": 0}, "on_each_pair's_order": {"agree": 0, "disagree": 1}}, "r²SCAN against r²SCAN+rVV10": {"on_each_member's_sign": {"agree": 2, "disagree": 0}, "on_each_pair's_order": {"agree": 1, "disagree": 0}, "mean_difference": 249.0, "mean_absolute_difference_as_percent_of_the_mean_size": 33.3, "mean_absolute_difference_in_changes_between_members_as_percent_of_their_mean_size": 68.0}, "PBEsol against r²SCAN+rVV10": {"on_each_member's_sign": {"agree": 2, "disagree": 0}, "on_each_pair's_order": {"agree": 0, "disagree": 1}, "mean_difference": -656.0, "mean_absolute_difference_as_percent_of_the_mean_size": 87.8, "mean_absolute_difference_in_changes_between_members_as_percent_of_their_mean_size": 122.4}, "LDA against r²SCAN+rVV10": {"on_each_member's_sign": {"agree": 2, "disagree": 0}, "on_each_pair's_order": {"agree": 0, "disagree": 1}, "mean_difference": -667.0, "mean_absolute_difference_as_percent_of_the_mean_size": 89.3, "mean_absolute_difference_in_changes_between_members_as_percent_of_their_mean_size": 119.6}, "HSE06 against r²SCAN+rVV10": {"on_each_member's_sign": {"agree": 2, "disagree": 0}, "on_each_pair's_order": {"agree": 1, "disagree": 0}, "mean_difference": 16.3, "mean_absolute_difference_as_percent_of_the_mean_size": 2.2, "mean_absolute_difference_in_changes_between_members_as_percent_of_their_mean_size": 7.0}}}, {"quantity": "the polar shift along x, in Å", "methods_and_checks": ["Plane-wave PAW DFT in VASP, for free-standing layers with static nuclei, each in its method's own structure. Any values in HSE06 or the RPA are instead single points on the r²SCAN+rVV10 structures. Each layer's type of structure is assumed, and it may never have been made in that form. The layer has two puckered planes, in a rectangular cell of 4 atoms. Its polar shift is the metals' along x (armchair), against the chalcogens that they face across the layer. The barrier is the top of the path over the polar form, with that form's lattice held. A free lattice could instead turn its polar axis by way of the form with the shift along the diagonal, which lies far lower. Polarisations, energies and gaps weren't checked against measurements. r²SCAN+rVV10's polar displacements are 21% off those measured in bulk crystals."], "members": [{"member": "SiGeSeTe (Si and Se above, Ge and Te below)", "note": "In r²SCAN+rVV10, r²SCAN, PBEsol and LDA another form lies lower. In PBEsol and LDA its energies are single points with 20×20 k-points, which is finer than in most cases. Its own record lists a doubt.", "r²SCAN+rVV10": 0.568, "r²SCAN": 0.694, "PBEsol": 0.322, "LDA": 0.308}, {"member": "SiGeSe₂ (Si and Se above, Ge and Se below)", "note": "In r²SCAN+rVV10, r²SCAN, PBEsol and LDA another form lies lower. In PBEsol and LDA its energies are single points with 20×20 k-points, which is finer than in most cases. Its own record lists a doubt.", "r²SCAN+rVV10": 0.682, "r²SCAN": 0.735, "PBEsol": 0.283, "LDA": 0.27}], "agreement": {"margin": 0.01, "all methods": {"on_each_member's_sign": {"agree": 2, "disagree": 0}, "on_each_pair's_order": {"agree": 0, "disagree": 1}}, "r²SCAN against r²SCAN+rVV10": {"on_each_member's_sign": {"agree": 2, "disagree": 0}, "on_each_pair's_order": {"agree": 1, "disagree": 0}, "mean_difference": 0.0895, "mean_absolute_difference_as_percent_of_the_mean_size": 14.3, "mean_absolute_difference_in_changes_between_members_as_percent_of_their_mean_size": 64.0}, "PBEsol against r²SCAN+rVV10": {"on_each_member's_sign": {"agree": 2, "disagree": 0}, "on_each_pair's_order": {"agree": 0, "disagree": 1}, "mean_difference": -0.323, "mean_absolute_difference_as_percent_of_the_mean_size": 51.6, "mean_absolute_difference_in_changes_between_members_as_percent_of_their_mean_size": 134.2}, "LDA against r²SCAN+rVV10": {"on_each_member's_sign": {"agree": 2, "disagree": 0}, "on_each_pair's_order": {"agree": 0, "disagree": 1}, "mean_difference": -0.336, "mean_absolute_difference_as_percent_of_the_mean_size": 53.8, "mean_absolute_difference_in_changes_between_members_as_percent_of_their_mean_size": 133.3}}}, {"quantity": "the gap, in eV", "methods_and_checks": ["Plane-wave PAW DFT in VASP, for free-standing layers with static nuclei, each in its method's own structure. Any values in HSE06 or the RPA are instead single points on the r²SCAN+rVV10 structures. Each layer's type of structure is assumed, and it may never have been made in that form. The layer has two puckered planes, in a rectangular cell of 4 atoms. Its polar shift is the metals' along x (armchair), against the chalcogens that they face across the layer. The barrier is the top of the path over the polar form, with that form's lattice held. A free lattice could instead turn its polar axis by way of the form with the shift along the diagonal, which lies far lower. Polarisations, energies and gaps weren't checked against measurements. r²SCAN+rVV10's polar displacements are 21% off those measured in bulk crystals."], "members": [{"member": "SiGeSeTe (Si and Se above, Ge and Te below)", "note": "In r²SCAN+rVV10, r²SCAN, PBEsol and LDA another form lies lower. In PBEsol and LDA its energies are single points with 20×20 k-points, which is finer than in most cases. Its own record lists a doubt.", "r²SCAN+rVV10": 1.021, "r²SCAN": 1.446, "PBEsol": 0.522, "PBEsol with spin–orbit coupling": 0.49, "LDA": 0.471, "HSE06": 1.309}, {"member": "SiGeSe₂ (Si and Se above, Ge and Se below)", "note": "In r²SCAN+rVV10, r²SCAN, PBEsol and LDA another form lies lower. In PBEsol and LDA its energies are single points with 20×20 k-points, which is finer than in most cases. Its own record lists a doubt.", "r²SCAN+rVV10": 1.538, "r²SCAN": 1.675, "PBEsol": 0.599, "PBEsol with spin–orbit coupling": 0.568, "LDA": 0.565, "HSE06": 1.898}], "agreement": {"margin": 0.02, "all methods": {"on_each_member's_sign": {"agree": 2, "disagree": 0}, "on_each_pair's_order": {"agree": 1, "disagree": 0}}, "r²SCAN against r²SCAN+rVV10": {"on_each_member's_sign": {"agree": 2, "disagree": 0}, "on_each_pair's_order": {"agree": 1, "disagree": 0}, "mean_difference": 0.281, "mean_absolute_difference_as_percent_of_the_mean_size": 22.0, "mean_absolute_difference_in_changes_between_members_as_percent_of_their_mean_size": 55.7}, "PBEsol against r²SCAN+rVV10": {"on_each_member's_sign": {"agree": 2, "disagree": 0}, "on_each_pair's_order": {"agree": 1, "disagree": 0}, "mean_difference": -0.719, "mean_absolute_difference_as_percent_of_the_mean_size": 56.2, "mean_absolute_difference_in_changes_between_members_as_percent_of_their_mean_size": 85.1}, "PBEsol with spin–orbit coupling against r²SCAN+rVV10": {"on_each_member's_sign": {"agree": 2, "disagree": 0}, "on_each_pair's_order": {"agree": 1, "disagree": 0}, "mean_difference": -0.75, "mean_absolute_difference_as_percent_of_the_mean_size": 58.7, "mean_absolute_difference_in_changes_between_members_as_percent_of_their_mean_size": 84.9}, "LDA against r²SCAN+rVV10": {"on_each_member's_sign": {"agree": 2, "disagree": 0}, "on_each_pair's_order": {"agree": 1, "disagree": 0}, "mean_difference": -0.762, "mean_absolute_difference_as_percent_of_the_mean_size": 59.5, "mean_absolute_difference_in_changes_between_members_as_percent_of_their_mean_size": 81.8}, "HSE06 against r²SCAN+rVV10": {"on_each_member's_sign": {"agree": 2, "disagree": 0}, "on_each_pair's_order": {"agree": 1, "disagree": 0}, "mean_difference": 0.324, "mean_absolute_difference_as_percent_of_the_mean_size": 25.3, "mean_absolute_difference_in_changes_between_members_as_percent_of_their_mean_size": 13.9}}}]}